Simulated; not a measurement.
{"formula": "Cu2HgSiTe4", "space_group": "I-42m", "property": "vacancy", "of": {"defect": "Cu vacancy", "charge": 0}, "method": {"name": "r²SCAN+rVV10 supercell, relaxed in a fixed cell", "program": "dft", "known_error": "In 25 pure metals the vacancy's energy was 0.3 eV from the measured one on average and up to 1.1 eV off, and five vacancies other than O's in compounds with a gap were 0.2 to 1.1 eV too low; no alloy or metallic compound was checked, and of magnetic compounds only two oxides, whose O vacancies were 0.3 and 0.9 eV too high."}, "notes": ["It is in a supercell of 64 atoms that repeats every 12.2 Å.", "In the compound the chemical potential of Cu is at most its element's, and wherever it is lower, the vacancy costs less by as much.", "This functional tends to spread holes that may really be localised, with a distortion and a deep level, and no starting structure was made to localise a single one.", "Only the neutral defect was calculated, though in a crystal with a gap a charged one may cost less.", "The values leave out spin–orbit coupling.", "The remaining notes are on the crystal's structure and ground state.", "The ground state's two gaps alone don't show whether spin–orbit coupling has inverted the bands.", "r²SCAN+rVV10 puts Cu's and Ag's filled d levels too high, so such a compound's gap is typically 0.6 to 1.1 eV too narrow, and can close.", "With spin–orbit coupling a gap in r²SCAN+rVV10 is usually too narrow, unless the bands are inverted, so it needn't be nearer the real one than the gap without."], "caution": "Some of these results are doubtful; see the notes after them.", "structure": {"cell": {"a": 6.116, "c": 11.78}, "sites": [["Cu", "4d", 0, 0.5, 0.25], ["Hg", "2a", 0, 0, 0], ["Si", "2b", 0, 0, 0.5], ["Te", "8i", 0.2295, 0.2295, 0.3646]], "relaxed_in": "r²SCAN+rVV10", "starting_structure": "a calculated one from the Materials Project"}, "values": {"formation_energy_with_its_atom_put_in_its_element_eV": 0.04, "the_same_with_no_atom_moved_eV": 0.3, "element_as": "fcc Cu (space group Fm-3m)", "change_of_net_moment_muB": null}, "ground_state": {"method": "r²SCAN+rVV10", "program": "dft", "energy_above_hull_meV_per_atom": 0, "magnetic_order": "none"}, "notes_on_the_results": {"notes": ["Relaxing moves the nearest atoms: 4 Te by 0.14 Å inwards.", "It has no moment in this cell, where both spins share an odd number of electrons equally, though a lone vacancy would have at least one unpaired. The crystal's gap in r²SCAN+rVV10 is 0.30 eV, and the vacancy leaves 1.0 holes in the valence band or near it. Electrons or holes crowd the band of so small a cell, and an estimate of that, 0.14 eV, has been taken off the energy. Even so, the vacancy's energy can lie 0.5 eV from a lone one's.", "A learned potential (PET-OMat) gave DFT its first guess, and found no other low minimum by pushing the atoms around this vacancy."]}, "run_times": {"this_property": ["The learned potential PET-OMat, relaxations of a supercell with a vacancy (63 atoms, 1 defect position): 26 s on 16 vCPUs (AMD EPYC).", "r²SCAN+rVV10 relaxation in a fixed cell, 2 runs (9 k-points): 40 s (63 atoms, 6 steps) and 58 s (64 atoms, 5 steps) on 16 vCPUs (Intel Xeon).", "r²SCAN+rVV10 single point, 4 runs (63 atoms): from 56 s (9 k-points) to 77 s (3×3×3 k-mesh) on 16 vCPUs (Intel Xeon), summing to 4.5 min.", "r²SCAN+rVV10 single point (8 atoms, 72 k-points): 6 s on 4 vCPUs (AMD EPYC).", "Together these used 1.8 vCPU-hours.", "Its runs, timed or not, include those on the perfect crystal, but not any shared ones behind its element's energy."]}}